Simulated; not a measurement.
{"formula": "Rh2HfGe", "space_group": "Cmcm", "property": "orbital make-up of the electronic states", "method": {"name": "r²SCAN, with Löwdin's projections of the states", "program": "our DFT code", "known_error": "In our tests on 61 crystals, our DFT code and VASP agreed within 0.05 eV on a centre and 1 point on a share nine times in ten, but another choice of orbitals often changes a share by 10 to 60% of itself, and typically moves a centre by 0.1 eV, or by 0.3 for an early metal's d and 0.7 for a metal's p."}, "notes": ["Our DFT code projects the states on free atoms' orbitals, made orthogonal by Löwdin's method, and our own script averages over energy, so counts and shares are approximate.", "A shell's centre is the mean energy of the middle 80% of its filled states, over all its element's atoms, and its marks are the means around their 10% and 90% points. Its count includes its share of the bonds, so a formally empty shell has one too.", "Energies are from the Fermi level, and states are counted down to −12 eV, or −17 for Hf 5d, Ge 4s and Ge 4p. A shell may have gaps between its marks, so its centre is a mean and needn't be a level. Weight in a distant band can pull a mark far out, and the centre too.", "Densities of states are of both spins, and are converged to about 5%, except beside narrow peaks and in dips. Those at the Fermi level are averaged over about 0.1 eV, so beside a steep edge they take in its tail.", "The rest of the states lies in shells that aren't named, such as most elements' outer s, or in no orbital, as between the atoms. Most metals' empty p shells aren't projected on, so their neighbours' counts and shares take in part of that weight.", "These states are calculated without spin–orbit coupling, which would split Hf 5d."], "values": {"filled_shells": {"Rh 4d": {"electrons_per_atom": 8.3, "centre_eV": -2.88, "lower_mark_eV": -4.9, "upper_mark_eV": -1.1}, "Hf 5d": {"electrons_per_atom": 2.8, "centre_eV": -2.95, "lower_mark_eV": -5.9, "upper_mark_eV": -0.6}, "Ge 4s": {"electrons_per_atom": 1.4, "centre_eV": -9.67, "lower_mark_eV": -11.0, "upper_mark_eV": -4.0}, "Ge 4p": {"electrons_per_atom": 2.8, "centre_eV": -4.2, "lower_mark_eV": -6.2, "upper_mark_eV": -1.1}}, "states_at_the_fermi_level_per_eV_per_atom": 0.5, "mean_states_per_eV_per_atom_in_ranges_from_the_fermi_level": {"−1.5 to 0 eV": 0.7, "−0.3 to 0 eV": 0.51, "0 to 0.3 eV": 0.37, "0 to 1.5 eV": 0.49}, "shares_at_the_fermi_level_percent": {"Rh 4d": 52, "Hf 5d": 20, "Ge 4p": 12, "Ge 4s": 3, "the rest": 13}, "states_at_the_fermi_level_per_eV_per_atom_of_its_element": {"Rh 4d": 0.52, "Hf 5d": 0.41, "Ge 4s": 0.053, "Ge 4p": 0.24}}, "structure": {"cell": {"a": 3.263, "b": 10.782, "c": 7.18}, "sites": [["Rh", "8f", 0, 0.1301, 0.047], ["Hf", "4c", 0, 0.4716, 0.25], ["Ge", "4c", 0, 0.746, 0.25]], "relaxed_in": "r²SCAN", "starting_structure": "a calculated one from the Open Quantum Materials Database"}, "ground_state": {"method": "r²SCAN", "program": "our DFT code", "energy_above_hull_meV_per_atom": 48, "magnetic_order": "none"}, "notes_on_the_results": {"notes": ["Within 1.5 eV of the Fermi level the density of states, per eV and atom and averaged over about 0.1 eV, is highest (1.10) at the lower end of that range. Within 1.5 eV of the Fermi level it is lowest (0.24) at +0.45 eV."]}, "run_times": {"this_property": ["Our DFT code, r²SCAN single point with density of states (8 atoms, 605 k-points, 3,969-point k-mesh for the density of states): 38 s on 16 vCPUs (AMD EPYC)."]}}